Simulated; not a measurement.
{"formula": "Sc2ZrIr3", "space_group": "P4/mmm", "property": "Mössbauer parameters", "of": {"nucleus": "193Ir"}, "method": {"name": "r²SCAN", "program": "dft", "known_error": "These runs use's own PAW data, which differ from the ground state's."}, "notes": ["Spin–orbit coupling is left out, which can move the gradients at and beside Ir. In our tests it moved some heavy elements' by next to nothing, and Bi's in Bi₂Se₃ by over half."], "values": {"sites": {"Ir1": {"isomer_shift_mm_per_s": 1.27, "quadrupole_splitting_mm_per_s": 2.0, "Vzz_1e21_V_per_m2": 13.0, "asymmetry": 0, "Vzz_axis": "along c"}, "Ir2": {"isomer_shift_mm_per_s": 1.27, "quadrupole_splitting_mm_per_s": 1.03, "Vzz_1e21_V_per_m2": 6.7, "asymmetry": 0, "Vzz_axis": "along c"}}, "mean_isomer_shift_mm_per_s": 1.27}, "structure": {"cell": {"a": 3.152, "c": 10.273}, "sites": [["Sc", "2g", 0, 0, 0.3385], ["Zr", "1a", 0, 0, 0], ["Ir", "1d", 0.5, 0.5, 0.5], ["Ir", "2h", 0.5, 0.5, 0.1697]], "relaxed_in": "r²SCAN", "starting_structure": "a calculated one from the Alexandria database"}, "ground_state": {"method": "r²SCAN", "program": "dft", "energy_above_hull_meV_per_atom": 32, "magnetic_order": "none"}, "notes_on_the_results": {"notes": ["The parameters are for atoms at rest. Velocities are for the γ ray of 73 keV. The splitting has the sign of eQVzz, for the ground level's tabulated quadrupole moment Q of +751 mb (Stone, IAEA, INDC(NDS)-0833, 2021). A site's number counts its element's sites in the structure's order.", "By Löwdin's projections in the DFT code, Ir1's d orbitals hold 8.12 electrons, and dxy + dx²−y² − (dxz + dyz)/2 − dz² is −0.09, with z along the axis of Vzz; Ir2's d orbitals hold 8.08 electrons, and dxy + dx²−y² − (dxz + dyz)/2 − dz² is −0.10, with z along the axis of Vzz. These counts move charge from anions to cations, so they compare only between sites with like neighbours, and to about 0.03 electron. A positive imbalance makes Vzz more positive, but uneven p orbitals, which aren't counted, often outweigh it.", "The isomer shift is against Ir metal, from the density at the nucleus by a straight line that is fitted to the measured shifts of 7 sites. So few sites make the known error itself unsure, and five of them are complex ions, which we calculated in salts of our own choice."]}, "run_times": {"this_property": ["r²SCAN single point with electric field gradients (6 atoms, 3,888 k-points): 82 s on 4 vCPUs (Intel Xeon).", "r²SCAN single point with electric field gradients on a coarser k-mesh as a check (6 atoms, 1,800 k-points): 22 s on 4 vCPUs (Intel Xeon).", "r²SCAN single point (6 atoms, 864 k-points): 13 s on 4 vCPUs (AMD EPYC).", "Together these used 7.8 vCPU-minutes."]}}